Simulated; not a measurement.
{"material": "amorphous Al₀.₈Mg₀.₂O₁.₄ on monolayer MoSe₂", "family": "amorphous insulators on monolayer channels", "design": {"channel": "MoSe2", "host": "Al", "guest": "Mg", "share": 0.2, "nitrogen": 0}, "what": "one cell of amorphous Al₀.₈Mg₀.₂O₁.₄", "formula": "Al40Mg10O70", "method": "Quenched from the melt with the learned potential PET-MAD, which also gave the vibrations, and relaxed with its cell in r²SCAN (our DFT code). The gap with vibrations is from one snapshot, so its difference from the gap at rest is noisy. A gap is at Γ. It passes over one filled level for every 20 anions, and up to as many empty ones that are spread over fewer than ten atoms. Our DFT code is version 0.2.0, and VASP is version 6.6.1, in our patched build r10. PET-MAD gives forces in two ways, as the gradient of its energy and by a quicker direct prediction, which needn't agree with it. This cell was quenched with the gradient, and the glasses in the method's own check against measurements with the direct forces. The optical permittivity is from r²SCAN in VASP.", "check_against_measurements": {"summary": "This method failed its check, against 20 barriers for holes by photoemission on MoS₂ and WS₂ of one or more layers. A change of insulator was 1.31 eV off (root mean square), where 0.5 was allowed and predicting no change gives 1.28. The values were 1.0 eV off, and the worst, one each of TiO₂ and ZnO, 2.5 eV. Three changes of channel on silica were 0.95 eV off, against 0.57. Six conduction edges by internal photoemission were from 0.4 eV too low to 1.4 eV too high. These figures are from before hydrogen was tethered to the anions in the melt. The channel's gap, which the barrier for electrons subtracts, is unchecked, as are the density, the permittivity and the bonds.", "properties": {}}, "caveats": ["By our own rule, a cell is partly crystallised if its cations' strongest Bragg peak is over half a perfect crystal's. Glassy ones have 0.15 to 0.4 of it, and some lie between.", "The hybrid's gaps of these glasses can miss those of real films by about 2 eV either way. Silica's is 9.9 eV against a measured 8.9 (Afanas'ev and Stesmans, 2000)."], "quench_ps": 14.1, "partly_crystallised": false, "density_g_cm3": 2.883, "optical_permittivity_zz": 2.651, "gap_ev": {"r2scan": 4.197, "hse06": 5.277, "dielectric_dependent_pbe0": 7.284, "dielectric_dependent_pbe0_with_vibrations": 6.899}, "cations": {"Al": {"anions_around": 4.35, "median_bond_angstrom": 1.789}, "Mg": {"anions_around": 4.7, "median_bond_angstrom": 2.036}}, "largest_force_left_ev_angstrom": 0.07, "structure_from_learned_potential": {"lattice_angstrom": [[11.197, 0.0, 0.0], [0.0, 11.197, 0.0], [0.0, 0.0, 11.197]], "sites_fractional": [["O", 0.9934, 0.7421, 0.9762], ["O", 0.45, 0.2424, 0.8767], ["O", 0.851, 0.4705, 0.4814], ["O", 0.6051, 0.2274, 0.7203], ["Al", 0.7072, 0.4118, 0.4765], ["O", 0.4243, 0.4155, 0.7101], ["Al", 0.129, 0.7966, 0.0393], ["O", 0.543, 0.2111, 0.4509], ["Al", 0.3218, 0.2895, 0.952], ["O", 0.415, 0.667, 0.0739], ["O", 0.7596, 0.1559, 0.3089], ["O", 0.6732, 0.4281, 0.7301], ["Al", 0.8828, 0.7628, 0.6441], ["O", 0.0423, 0.5746, 0.3253], ["Al", 0.8747, 0.2364, 0.2192], ["O", 0.2251, 0.1649, 0.9368], ["Al", 0.3954, 0.1216, 0.4883], ["Al", 0.2642, 0.7068, 0.7808], ["Al", 0.5431, 0.3601, 0.8045], ["Al", 0.3887, 0.7845, 0.9773], ["Mg", 0.9362, 0.3344, 0.5481], ["Mg", 0.4441, 0.3722, 0.541], ["Al", 0.7635, 0.2868, 0.7128], ["Al", 0.1061, 0.1926, 0.8362], ["O", 0.2271, 0.8352, 0.6947], ["Al", 0.176, 0.5275, 0.9701], ["Mg", 0.3737, 0.9308, 0.6632], ["O", 0.991, 0.1312, 0.2301], ["Al", 0.0187, 0.4763, 0.2012], ["O", 0.0435, 0.941, 0.5434], ["O", 0.644, 0.8793, 0.7425], ["Al", 0.6548, 0.9546, 0.9986], ["O", 0.6078, 0.3883, 0.9629], ["O", 0.3834, 0.0824, 0.3329], ["Mg", 0.5303, 0.5378, 0.0321], ["O", 0.8888, 0.9196, 0.7044], ["Al", 0.0697, 0.9124, 0.7004], ["Al", 0.2692, 0.4305, 0.7417], ["O", 0.7982, 0.9259, 0.9318], ["O", 0.7834, 0.2867, 0.101], ["O", 0.1627, 0.9699, 0.3068], ["O", 0.0313, 0.7569, 0.7258], ["Al", 0.1662, 0.6756, 0.3135], ["Al", 0.8947, 0.8488, 0.0277], ["O", 0.9645, 0.6885, 0.5256], ["O", 0.6699, 0.5444, 0.1437], ["O", 0.0312, 0.1993, 0.5045], ["O", 0.1616, 0.7487, 0.1805], ["O", 0.343, 0.3148, 0.0991], ["O", 0.4132, 0.7486, 0.8192], ["O", 0.9741, 0.3474, 0.2751], ["Al", 0.6451, 0.894, 0.5827], ["Mg", 0.179, 0.1729, 0.6031], ["O", 0.4915, 0.069, 0.6259], ["O", 0.8811, 0.9275, 0.3093], ["O", 0.9031, 0.3633, 0.714], ["O", 0.2782, 0.0141, 0.5327], ["O", 0.7626, 0.7966, 0.535], ["O", 0.2864, 0.4362, 0.9032], ["Mg", 0.628, 0.2092, 0.0423], ["Al", 0.794, 0.8137, 0.3828], ["Al", 0.018, 0.9808, 0.2348], ["Mg", 0.9094, 0.0635, 0.5834], ["O", 0.6827, 0.0326, 0.1257], ["Al", 0.297, 0.428, 0.2101], ["O", 0.3225, 0.2502, 0.5367], ["Al", 0.629, 0.1548, 0.5735], ["O", 0.4544, 0.4836, 0.2065], ["O", 0.231, 0.5796, 0.6919], ["O", 0.3945, 0.8309, 0.2733], ["O", 0.5643, 0.4779, 0.4678], ["O", 0.0571, 0.5045, 0.8747], ["O", 0.5403, 0.6662, 0.3173], ["O", 0.8112, 0.6678, 0.327], ["Mg", 0.098, 0.2319, 0.3385], ["O", 0.7186, 0.0294, 0.5472], ["Al", 0.3036, 0.0321, 0.9639], ["Al", 0.7915, 0.6425, 0.171], ["Al", 0.7417, 0.0048, 0.264], ["Al", 0.5057, 0.1134, 0.7945], ["O", 0.6158, 0.6287, 0.8807], ["O", 0.5406, 0.8499, 0.975], ["O", 0.1905, 0.7633, 0.4413], ["Al", 0.572, 0.7713, 0.8368], ["Al", 0.3726, 0.1985, 0.21], ["O", 0.5062, 0.8479, 0.5235], ["Al", 0.1726, 0.9197, 0.461], ["O", 0.3906, 0.0111, 0.8339], ["Al", 0.5209, 0.8138, 0.3714], ["O", 0.5308, 0.2188, 0.1935], ["O", 0.629, 0.0744, 0.895], ["O", 0.0209, 0.9242, 0.09], ["Al", 0.9533, 0.39, 0.8588], ["Al", 0.6229, 0.2378, 0.3137], ["O", 0.2851, 0.5753, 0.2977], ["Al", 0.3161, 0.9673, 0.248], ["O", 0.6587, 0.8881, 0.3352], ["O", 0.7473, 0.2756, 0.5499], ["Mg", 0.1285, 0.6917, 0.5894], ["O", 0.2599, 0.2955, 0.2938], ["O", 0.9973, 0.2584, 0.9209], ["Mg", 0.9677, 0.6467, 0.8418], ["O", 0.0996, 0.0638, 0.745], ["Al", 0.9167, 0.5926, 0.4187], ["O", 0.7863, 0.7844, 0.1162], ["O", 0.8208, 0.6567, 0.7442], ["O", 0.1573, 0.4777, 0.1201], ["Al", 0.5797, 0.5083, 0.3005], ["O", 0.8261, 0.4759, 0.9135], ["Al", 0.7757, 0.9958, 0.7908], ["Al", 0.7582, 0.4337, 0.0524], ["O", 0.8186, 0.1378, 0.7363], ["O", 0.2624, 0.8829, 0.9957], ["O", 0.2158, 0.6782, 0.933], ["Al", 0.7301, 0.55, 0.8083], ["O", 0.8903, 0.5263, 0.1288], ["O", 0.6855, 0.3824, 0.3187], ["O", 0.1753, 0.3009, 0.7343], ["O", 0.3382, 0.0611, 0.119], ["Al", 0.4047, 0.657, 0.2296]]}, "structure_after_r2scan": {"lattice_angstrom": [[11.12, -0.127, 0.044], [-0.127, 11.153, 0.166], [0.044, 0.166, 11.346]], "sites_fractional": [["O", 0.9954, 0.761, 0.9632], ["O", 0.4392, 0.2466, 0.8724], ["O", 0.8564, 0.4669, 0.4812], ["O", 0.5989, 0.2286, 0.7197], ["Al", 0.7116, 0.4078, 0.473], ["O", 0.4251, 0.4224, 0.7105], ["Al", 0.1225, 0.8076, 0.0435], ["O", 0.5486, 0.2048, 0.4502], ["Al", 0.3165, 0.29, 0.9552], ["O", 0.4137, 0.6627, 0.0743], ["O", 0.7619, 0.1527, 0.3066], ["O", 0.6741, 0.4275, 0.7351], ["Al", 0.883, 0.7588, 0.6405], ["O", 0.0447, 0.5727, 0.3271], ["Al", 0.8783, 0.236, 0.2174], ["O", 0.2195, 0.1629, 0.9406], ["Al", 0.3986, 0.1221, 0.485], ["Al", 0.2641, 0.706, 0.7767], ["Al", 0.5403, 0.3615, 0.8061], ["Al", 0.3784, 0.7765, 0.9735], ["Mg", 0.9395, 0.334, 0.5557], ["Mg", 0.4473, 0.3756, 0.5475], ["Al", 0.7601, 0.2857, 0.7153], ["Al", 0.104, 0.1891, 0.8354], ["O", 0.2258, 0.8356, 0.6933], ["Al", 0.1778, 0.5286, 0.9705], ["Mg", 0.3712, 0.935, 0.6674], ["O", 0.9939, 0.1316, 0.2311], ["Al", 0.0207, 0.4809, 0.2021], ["O", 0.0469, 0.9414, 0.5415], ["O", 0.6458, 0.8807, 0.7416], ["Al", 0.6477, 0.9601, 0.9987], ["O", 0.6062, 0.3878, 0.9644], ["O", 0.385, 0.0821, 0.3319], ["Mg", 0.5291, 0.5334, 0.0351], ["O", 0.8925, 0.9153, 0.6993], ["Al", 0.0707, 0.9101, 0.6976], ["Al", 0.2696, 0.4316, 0.7434], ["O", 0.7911, 0.9319, 0.9279], ["O", 0.7869, 0.2894, 0.102], ["O", 0.1655, 0.9683, 0.3047], ["O", 0.0297, 0.7509, 0.7191], ["Al", 0.1684, 0.6778, 0.3134], ["Al", 0.8924, 0.8583, 0.0227], ["O", 0.962, 0.691, 0.5199], ["O", 0.6716, 0.5435, 0.1435], ["O", 0.0315, 0.2008, 0.5061], ["O", 0.1493, 0.7482, 0.1802], ["O", 0.3441, 0.3183, 0.0983], ["O", 0.413, 0.7518, 0.8156], ["O", 0.9761, 0.3477, 0.2726], ["Al", 0.6436, 0.8914, 0.5811], ["Mg", 0.181, 0.1734, 0.6037], ["O", 0.493, 0.0652, 0.6277], ["O", 0.8837, 0.9249, 0.3101], ["O", 0.9023, 0.363, 0.7182], ["O", 0.2798, 0.0141, 0.5312], ["O", 0.7607, 0.7942, 0.5366], ["O", 0.2829, 0.4361, 0.9024], ["Mg", 0.6294, 0.2096, 0.0457], ["Al", 0.795, 0.8097, 0.3859], ["Al", 0.0206, 0.9811, 0.2347], ["Mg", 0.9106, 0.0604, 0.5748], ["O", 0.6875, 0.0288, 0.1258], ["Al", 0.2971, 0.4282, 0.21], ["O", 0.3284, 0.2493, 0.5369], ["Al", 0.6306, 0.1508, 0.5767], ["O", 0.4554, 0.4819, 0.2121], ["O", 0.2297, 0.5795, 0.6912], ["O", 0.3962, 0.829, 0.2721], ["O", 0.5703, 0.4757, 0.4669], ["O", 0.0553, 0.5077, 0.8806], ["O", 0.5426, 0.6645, 0.3165], ["O", 0.8108, 0.6657, 0.3271], ["Mg", 0.0972, 0.2328, 0.3394], ["O", 0.7206, 0.0277, 0.5453], ["Al", 0.3041, 0.0336, 0.9665], ["Al", 0.7937, 0.6439, 0.1726], ["Al", 0.7446, 0.0016, 0.2628], ["Al", 0.5003, 0.1173, 0.7989], ["O", 0.6127, 0.6277, 0.8831], ["O", 0.5364, 0.8488, 0.9728], ["O", 0.1924, 0.7633, 0.4395], ["Al", 0.5712, 0.7722, 0.8398], ["Al", 0.3743, 0.2004, 0.2096], ["O", 0.506, 0.8432, 0.5216], ["Al", 0.1753, 0.9198, 0.4589], ["O", 0.382, 0.0136, 0.8327], ["Al", 0.5205, 0.8097, 0.3726], ["O", 0.5337, 0.2208, 0.1949], ["O", 0.6089, 0.0863, 0.9122], ["O", 0.0188, 0.9313, 0.0904], ["Al", 0.9525, 0.3898, 0.8606], ["Al", 0.6263, 0.2344, 0.3134], ["O", 0.2844, 0.5766, 0.2952], ["Al", 0.3208, 0.9671, 0.247], ["O", 0.6607, 0.8844, 0.3367], ["O", 0.7481, 0.2749, 0.5542], ["Mg", 0.1271, 0.6907, 0.5873], ["O", 0.2613, 0.2926, 0.2932], ["O", 0.9956, 0.2552, 0.9183], ["Mg", 0.9636, 0.6491, 0.8456], ["O", 0.0988, 0.0617, 0.7449], ["Al", 0.9189, 0.5925, 0.4168], ["O", 0.7896, 0.7848, 0.1135], ["O", 0.8176, 0.6572, 0.7457], ["O", 0.1596, 0.479, 0.1203], ["Al", 0.5822, 0.5065, 0.3023], ["O", 0.8269, 0.4779, 0.9152], ["Al", 0.7805, 0.9847, 0.7808], ["Al", 0.7603, 0.437, 0.0551], ["O", 0.81, 0.1332, 0.7346], ["O", 0.2618, 0.8834, 0.0002], ["O", 0.2236, 0.6791, 0.9304], ["Al", 0.7264, 0.5491, 0.8129], ["O", 0.8939, 0.5322, 0.1283], ["O", 0.6885, 0.3813, 0.3189], ["O", 0.175, 0.3005, 0.7331], ["O", 0.3418, 0.0633, 0.1184], ["Al", 0.4093, 0.6548, 0.2283]]}, "run_times": ["r²SCAN and HSE06 on the channel in our DFT code, 2 runs (3 to 12 atoms): 10 to 58 s each on 16 vCPUs (AMD EPYC).", "melt and quench of the film with PET-MAD, 16 runs (156 atoms): 2,537 to 3,203 s each on 4 vCPUs (AMD EPYC).", "relaxation of the sheet on the film with PET-MAD and D3, 16 runs (192 atoms): 415 to 857 s each on 4 vCPUs (AMD EPYC).", "r²SCAN+rVV10 relaxation of the stack in our DFT code, 16 runs (192 atoms): 64 to 201 s each on 16 vCPUs (AMD EPYC, Intel Xeon).", "melt, quench and vibrations of the glass with PET-MAD, on its energy's gradient, 6 runs (120 atoms): 5,809 to 6,019 s each on 4 vCPUs (AMD EPYC).", "r²SCAN relaxation of the glass in our DFT code, 6 runs (120 atoms): 62 to 354 s each on 16 vCPUs (AMD EPYC, Intel Xeon).", "levels of the glass in our DFT code, once with HSE06 and twice with dielectric-dependent PBE0, 6 runs (120 atoms): 157 to 385 s each on 16 vCPUs (AMD EPYC, Intel Xeon)."]}